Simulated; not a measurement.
{"material": "Au(111) on CeO₂(111) (fluorite structure)", "family": "metal films on oxides and halides", "design": {"metal": "Au(111)", "substrate": "CeO2(111)"}, "interface": "Au(111) on CeO₂(111) (fluorite structure)", "metal_structure": "fcc", "model": "A clean film on a clean face, at 0 K. It is strained to a common cell with at least six of its atoms to a layer, and never to a smaller one or a multiple of that, even where the two lattices match, so it usually meets the face at many different sites. The work of adhesion is the work to part them, or twice the metal's surface energy if that is less. The contact angle follows from it by the Young–Dupré equation.", "method": "r²SCAN+rVV10 with PAW at 450 eV, in the DFT code. The learned potential PET-MAD searched for the face's reconstruction and the film's placing, and DFT relaxed the lowest that it found, with the ceramic's lower half held and the film's outer layers rigid. There is no dipole correction. Each material's crystal and surface energy, and an insulator's band edges, were calculated once beforehand, and aren't among this design's timed runs.", "check_against_measurements": {"summary": "The work of adhesion was compared with published wetting, mostly read at second hand (Harding 1970, Ogino 1973, Li 1992, Gladkikh 2015, and others). Nearly all is of liquid drops, whose works were divided by 0.78, the median ratio of the liquids' measured tensions to the calculated surface energies. On 46 pairs, changes were 0.73 J/m² off, against 0.84 for predicting none, but changes of substrate alone were no better than predicting none, and Fe, Co and Ni on silica came out about 1 J/m² too low. So the least change is supported only for a change of metal. A single contact angle, fitted to all pairs, does better, at 0.60. Pairs that reacted in the laboratory were left out, though some are allowed here, such as Ti on MgO. The angle was not scored, and the height and the barrier are unchecked. Three pairs that were found later, on Y₂O₃ and BaTiO₃, were missed by 0.4 to 0.6 J/m², and leave those figures nearly as they are. Only 16 of the listed crystals were compared, so the rest are unchecked, as are films of Sb, Bi and compounds.", "properties": {"work of adhesion": {"bar": "missed, with an error in a change of 0.73 J/m² where at most 0.45 was allowed, and 73% of signs right where 80% were needed", "least_change_taken_as_resolved": "0.8 J/m²"}}, "failed": {"a work of adhesion's change between two substrates": "an error in a change of 0.68 J/m², against a bar of 0.45 and 0.60 for predicting no change"}}, "warnings": ["A barrier below about 1 eV may be no barrier at all, since r²SCAN's Fermi level stops near its own conduction edge, which lies up to 0.8 eV below HSE06's.", "There is no Hubbard U, and no spin unless the metal is a magnet, so electrons that pass to the oxide's cations are poorly described."], "work_of_adhesion_J_per_m2": 0.77, "work_to_part_J_per_m2": 0.77, "work_to_part_before_sides_relax_J_per_m2": 0.81, "work_to_part_by_PET_MAD_J_per_m2": 0.31, "given_back_as_sides_relax_J_per_m2": {"film": 0.02, "ceramic": 0.02}, "contact_angle_degrees": 112, "metal_surface_energy_J_per_m2": 1.22, "ceramic_surface_energy_mean_of_both_faces_J_per_m2": 1.06, "first_layer_above_highest_ceramic_atom_angstrom": 2.38, "first_layer_to_nearest_ceramic_atom": {"Au–O": {"least_angstrom": 2.39, "mean_angstrom": 2.81, "film_atoms": 7, "film_atoms_near_the_least": 3, "near_means_within_angstrom": 0.35}, "Au–Ce": {"least_angstrom": 3.3, "mean_angstrom": 3.48, "film_atoms": 7, "film_atoms_near_the_least": 7, "near_means_within_angstrom": 0.35}}, "in_the_top_angstrom_of_a_cell_of_the_bare_face": "1 O and 1 Ce", "area_angstrom2": 50.9, "film_principal_strains": [-0.0006, -0.0006], "angle_as_laid_between_film_shortest_in_plane_bond_and_face_shortest_repeat_degrees": 19.1, "k_mesh": [4, 4, 1], "electron_barrier_with_HSE06_edges_eV": 0.97, "ceramic_HSE06_gap_on_its_mesh_eV": 3.7, "barrier_range_over_the_middle_atoms_eV": 0.09, "barrier_definition": "The bulk's HSE06 conduction edge, lined up on the electrostatic potential at the slab's middle atoms, less the slab's r²SCAN+rVV10 Fermi level. The range is the span of those atoms' line-ups. That span is between single sites of a thin, relaxed slab, and isn't the mean's error. In 173 test designs the innermost atoms alone moved the mean by at most about 0.25 eV.", "bulk_HSE06_and_r2SCAN_edges_seconds_on_16_CPUs": 5, "structure_relaxed_by_PET_MAD": {"cell_angstrom": [[3.833, 6.639, 0.0], [-7.666, 0.0, 0.0], [0.0, 0.0, 28.518]], "elements": ["O", "O", "O", "O", "Ce", "Ce", "Ce", "Ce", "O", "O", "O", "O", "O", "O", "O", "O", "Ce", "Ce", "Ce", "Ce", "O", "O", "O", "O", "O", "O", "O", "O", "Ce", "Ce", "Ce", "Ce", "O", "O", "O", "O", "Au", "Au", "Au", "Au", "Au", "Au", "Au", "Au", "Au", "Au", "Au", "Au", "Au", "Au", "Au", "Au", "Au", "Au", "Au", "Au", "Au", "Au", "Au", "Au", "Au", "Au", "Au", "Au"], "positions_angstrom": [[-0.001, 2.213, 5.5], [1.915, 5.532, 5.5], [-3.835, 2.213, 5.5], [-1.918, 5.532, 5.5], [-1.918, 1.107, 6.263], [-0.002, 4.426, 6.263], [-5.751, 1.107, 6.263], [-3.835, 4.426, 6.263], [-0.001, 6.639, 7.05], [-1.918, 3.319, 7.05], [3.832, 6.639, 7.05], [1.915, 3.319, 7.05], [-1.918, 1.106, 8.576], [-0.001, 4.426, 8.576], [-5.751, 1.106, 8.576], [-3.834, 4.426, 8.576], [-3.833, 0.0, 9.373], [-1.917, 3.32, 9.373], [0.0, 0.0, 9.373], [1.917, 3.32, 9.373], [0.005, 2.228, 10.173], [1.902, 5.53, 10.179], [-3.831, 2.215, 10.147], [-1.904, 5.521, 10.173], [-0.014, 6.688, 11.732], [-1.948, 3.291, 11.729], [3.84, 6.641, 11.688], [1.96, 3.3, 11.732], [0.004, 2.209, 12.503], [1.921, 5.539, 12.502], [-3.827, 2.218, 12.501], [-1.92, 5.53, 12.501], [-1.881, 1.06, 13.303], [-0.001, 4.429, 13.219], [-5.811, 1.104, 13.334], [-3.808, 4.475, 13.305], [-4.841, 9.793, 15.845], [-5.405, 6.948, 15.788], [-2.111, 10.736, 15.855], [-7.578, 8.838, 15.863], [-4.291, 12.623, 15.851], [-10.304, 7.892, 15.768], [-7.038, 11.666, 15.789], [-3.743, 11.058, 18.267], [-4.274, 8.206, 18.204], [-1.004, 12.021, 18.217], [-6.483, 10.116, 18.25], [-7.02, 7.265, 18.25], [-9.223, 9.154, 18.245], [-5.944, 12.951, 18.209], [-2.643, 12.33, 20.651], [-3.19, 9.484, 20.651], [-3.738, 6.639, 20.651], [-5.381, 11.381, 20.651], [-5.928, 8.536, 20.651], [-8.119, 10.433, 20.651], [-8.666, 7.587, 20.651], [-4.833, 9.8, 23.018], [-5.381, 6.955, 23.018], [-2.095, 10.749, 23.018], [-7.571, 8.852, 23.018], [-4.286, 12.646, 23.018], [-10.309, 7.904, 23.018], [-7.024, 11.697, 23.018]]}, "structure_relaxed_by_DFT": {"cell_angstrom": [[3.833, 6.639, 0.0], [-7.666, 0.0, 0.0], [0.0, 0.0, 28.518]], "elements": ["O", "O", "O", "O", "Ce", "Ce", "Ce", "Ce", "O", "O", "O", "O", "O", "O", "O", "O", "Ce", "Ce", "Ce", "Ce", "O", "O", "O", "O", "O", "O", "O", "O", "Ce", "Ce", "Ce", "Ce", "O", "O", "O", "O", "Au", "Au", "Au", "Au", "Au", "Au", "Au", "Au", "Au", "Au", "Au", "Au", "Au", "Au", "Au", "Au", "Au", "Au", "Au", "Au", "Au", "Au", "Au", "Au", "Au", "Au", "Au", "Au"], "positions_angstrom": [[-0.001, 2.213, 5.5], [1.915, 5.532, 5.5], [-3.835, 2.213, 5.5], [-1.918, 5.532, 5.5], [-1.918, 1.107, 6.263], [-0.002, 4.426, 6.263], [-5.751, 1.107, 6.263], [-3.835, 4.426, 6.263], [-0.001, 6.639, 7.05], [-1.918, 3.319, 7.05], [3.832, 6.639, 7.05], [1.915, 3.319, 7.05], [-1.918, 1.106, 8.576], [-0.001, 4.426, 8.576], [-5.751, 1.106, 8.576], [-3.834, 4.426, 8.576], [-3.833, 0.0, 9.373], [-1.917, 3.32, 9.373], [0.0, 0.0, 9.373], [1.917, 3.32, 9.373], [0.004, 2.223, 10.184], [1.905, 5.53, 10.186], [-3.834, 2.213, 10.179], [-1.908, 5.523, 10.184], [-0.012, 6.67, 11.733], [-1.936, 3.293, 11.73], [3.837, 6.639, 11.696], [1.948, 3.313, 11.733], [-0.003, 2.214, 12.488], [1.917, 5.529, 12.49], [-3.832, 2.214, 12.501], [-1.912, 5.53, 12.488], [-1.89, 1.057, 13.306], [-0.003, 4.426, 13.222], [-5.799, 1.112, 13.318], [-3.799, 4.463, 13.306], [-4.824, 9.79, 15.735], [-5.389, 6.948, 15.636], [-2.098, 10.72, 15.74], [-7.566, 8.828, 15.802], [-4.267, 12.612, 15.732], [-10.281, 7.876, 15.619], [-7.028, 11.651, 15.641], [-3.739, 11.054, 18.123], [-4.265, 8.196, 18.045], [-1.004, 12.022, 18.055], [-6.476, 10.119, 18.111], [-7.012, 7.253, 18.112], [-9.226, 9.146, 18.109], [-5.945, 12.94, 18.045], [-2.66, 12.338, 20.437], [-3.207, 9.492, 20.437], [-3.755, 6.647, 20.437], [-5.398, 11.389, 20.437], [-5.945, 8.544, 20.437], [-8.136, 10.441, 20.437], [-8.683, 7.595, 20.437], [-4.85, 9.808, 22.804], [-5.398, 6.963, 22.804], [-2.112, 10.757, 22.804], [-7.588, 8.86, 22.804], [-4.302, 12.654, 22.804], [-10.326, 7.912, 22.804], [-7.04, 11.705, 22.804]]}, "run_times": ["search of a film's placings with PET-MAD (64 atoms): 45 s on 16 vCPUs (AMD EPYC).", "r²SCAN+rVV10 relaxation of a slab, 3 runs (36 to 64 atoms): 144 to 1,249 s each on 16 vCPUs (AMD EPYC).", "r²SCAN+rVV10 relaxation of a slab, 2 runs (28 atoms): 54 to 105 s each on 16 vCPUs (AMD EPYC).", "r²SCAN+rVV10 levels of a slab (64 atoms): 191 s on 16 vCPUs (AMD EPYC)."]}